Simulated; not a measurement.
{"formula": "La2Ni3Ge5", "space_group": "Ibam", "property": "optical response and colour of a metal", "method": {"name": "r²SCAN", "program": "dft", "known_error": "In our tests on 21 metals, its reflectance near 633 nm missed the measured one by 4 percentage points in the median, but by 19 to 28 in copper, TiN and AuAl₂, and in an earlier test by 38 in VN."}, "notes": ["The spectrum is that of independent particles, without local fields or spin–orbit coupling. The free electrons' damping isn't calculated, but taken as 0.1 eV. The transitions between bands are smeared by 0.1 eV, and their lifetimes, which would smooth peaks and dips, are left out.", "A reflectance is a flat surface's at normal incidence, and the colour is that of its mirror reflection in daylight. They and ε are means over polarisations. The film is free-standing and has that mean ε, and the sunlight is AM1.5G. The sphere is far smaller than the wavelength, and a value for a range is a mean over photon energy.", "r²SCAN misplaces the f levels of La, so the transitions from or to them are unreliable.", "The lowest plasmon is taken as the first energy at which ε₁ rises through zero with an ε₂ under 2, or under 5 if that zero is sharp. The strongest peak of energy loss can lie far higher. Over 8 eV ε₁ often grazes zero, so the plasmon can be many eV wide, and another zero could have counted. Its energy hasn't been tested against measurement."], "values": {"unscreened_plasma_energy_of_free_electrons_eV": 3.27, "least_unscreened_plasma_energy_over_polarisations_eV": 2.35, "polarisation_of_plasmon_and_onset": "along b", "lowest_plasmon_eV": 15.51, "interband_onset_eV": null, "reflectance_percent": {"450 nm": 47, "550 nm": 50, "633 nm": 51, "650 nm": 51}, "permittivity_at_633_nm": {"ε1": 2.1, "ε2": 19}, "interband_ε2": {"0.5 eV": 82, "0.75 eV": 44, "1 eV": 29, "1.25 eV": 24, "1.5 eV": 21, "2 eV": 19, "3 eV": 14, "5 eV": 11}, "colour_CIELAB": {"L*": 76, "a*": 0, "b*": 3, "C*": 3}, "sunlight_absorbed_by_an_opaque_piece_percent": 45, "daylight_through_a_10_nm_film_percent": 25, "width_of_hyperbolic_range_eV": 0.0, "absorption_of_a_small_sphere_in_water_um2_per_um3": {"400 to 700 nm": 15, "700 to 1350 nm": 6.1}, "mean_interband_ε2_from_800_to_2500_nm": 36}, "structure": {"cell": {"a": 9.837, "b": 11.934, "c": 6.013}, "sites": [["La", "8j", 0.241, 0.3694, 0], ["Ni", "4a", 0, 0, 0.25], ["Ni", "8j", 0.1113, 0.6321, 0], ["Ge", "4b", 0.5, 0, 0.25], ["Ge", "8g", 0, 0.2419, 0.25], ["Ge", "8j", 0.1472, 0.105, 0]], "relaxed_in": "r²SCAN", "starting_structure": "a calculated one from the Open Quantum Materials Database"}, "ground_state": {"method": "r²SCAN", "program": "dft", "energy_above_hull_meV_per_atom": 10, "magnetic_order": "none"}, "notes_on_the_results": {"notes": ["The free electrons' plasma energy is 3.27 eV (2.4 along a, 3.8 along b and 3.5 along c). The plasmon is given for light polarised along b, where the crystal conducts best. That polarisation's ε₁ first rises through zero at 1.48 eV, but with an ε₂ of 20 that is too damped to count as a plasmon. The lowest zero that is sharp, or has little loss, is the plasmon at 15.51 eV.", "For light polarised along b, the ε₂ of the transitions between bands is already over 1 at 0.3 eV, the lowest energy that is looked at, so no onset is given. A clear window, in which it stays under 1 just above the plasmon, is looked for only where the plasmon lies under 5 eV.", "At 633 nm, depending on the polarisation, it reflects 48% along a, 53% along b and 53% along c, a contrast of 6 points by the unrounded values.", "The absorption of a small sphere of it in water has no strong, clear peak between 0.5 and 5 eV, but rises to 48 μm² per μm³ by 5 eV. The sphere's plasmon needs ε₁ near −3.5 and a small ε₂.", "From 2.24 eV to 3.02 eV, ε₁ is negative for one polarisation and positive for another, and that is the widest of several such stretches. But to count as hyperbolic it has to be larger in size than ε₂ in both, and no such range is 0.05 eV wide. Within that stretch it comes nearest at 2.48 eV, where ε is 4.1 + 15i along a, 2.6 + 16i along b and −2.9 + 17i along c."]}, "run_times": {"this_property": ["r²SCAN single point with independent-particle optics (20 atoms, 192 k-points, 96-point k-mesh for the optics, 330 bands, k·p interpolation between the k-points): 99 s on 16 vCPUs (AMD EPYC)."]}}